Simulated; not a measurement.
{"formula": "Rb3CaSn2Cl9", "space_group": "P-3m1", "property": "effective masses", "method": {"name": "r²SCAN+rVV10 without spin–orbit coupling or phonons, as the bare bands' conductivity masses, averaged over each edge's carriers at 300 K", "program": "The DFT code and BoltzTraP2 26.3.1", "known_error": "In our tests against HSE06 with spin–orbit coupling, r²SCAN's mean masses were 8% off for the electrons of 12 semiconductors and 13% off for the holes of nine, which were mostly too light."}, "notes": ["A carrier's mass is the harmonic mean over directions.", "The distance to the next band is the least at one k-point, among the states within 0.1 eV of the edge.", "Spin–orbit coupling on its heavy atoms can change the masses markedly.", "The remaining notes are on the crystal's structure and ground state.", "The gap of a halide in r²SCAN+rVV10 is typically 25 to 35% too narrow, by our tests.", "With spin–orbit coupling a gap in r²SCAN+rVV10 is usually too narrow, so it needn't be nearer the real one than the gap without."], "structure": {"cell": {"a": 7.71, "c": 9.476}, "sites": [["Rb", "1a", 0, 0, 0], ["Rb", "2d", "1/3", "2/3", 0.3462], ["Ca", "1b", 0, 0, 0.5], ["Sn", "2d", "1/3", "2/3", 0.8316], ["Cl", "3e", 0.5, 0, 0], ["Cl", "6i", 0.1637, 0.8363, 0.6616]], "relaxed_in": "r²SCAN+rVV10", "starting_structure": "a calculated one from the Alexandria database"}, "values": {"electron_mass_mₑ": 0.7, "electron_masses_by_direction_mₑ": {"in the ab plane": 0.59, "along c": 1.2}, "electron_density_of_states_mass_mₑ": 0.64, "effective_density_of_conduction_states_at_300_K_per_cm3": 1.3e+19, "conduction_bottom_at": "Γ", "distance_to_the_next_conduction_band_eV": 0.08, "hole_mass_mₑ": 0.58, "hole_masses_by_direction_mₑ": {"in the ab plane": 0.6, "along c": 0.55}, "hole_density_of_states_mass_mₑ": 0.54, "effective_density_of_valence_states_at_300_K_per_cm3": 1e+19, "valence_top_at": "Γ", "distance_to_the_next_valence_band_eV": 2.3}, "ground_state": {"method": "r²SCAN+rVV10", "program": "dft", "energy_above_hull_meV_per_atom": 69, "magnetic_order": "none"}, "run_times": {"this_property": ["r²SCAN+rVV10 single point with band energies, 5 runs (15 atoms, 18 k-points): from 9 s (bands at 20 k-points) to 37 s (bands at 320 k-points) on 16 vCPUs (Intel Xeon), summing to 1.8 min.", "BoltzTraP2, band interpolation and Boltzmann transport (15 atoms, 4 bands, 134 irreducible k-points): 3 s on 4 vCPUs (AMD EPYC).", "Together these used 29 vCPU-minutes."]}}